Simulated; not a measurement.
{"material": "amorphous Zr₇₇Mo₂₃", "family": "amorphous metals", "design": {"base": "Zr", "second": "Mo", "second_percent": 23, "third": null, "third_percent": 0, "fourth": null, "fourth_percent": 0}, "nominal_atomic_percent": {"Mo": 23.0, "Zr": 77.0}, "method": "The learned potential PET-MAD-S 1.6 cooled 6 melts of about 100 atoms (starting temperature 1800 to 2000 K) at 14 to 16 K/ps, with its pressure corrected to DFT's, to 45% of their starting temperature, and then to 300 K in a few ps. r²SCAN then relaxed each glass's atoms and volume at 0 K. So fast a quench leaves more disorder than a real glass has, and the composition may really crystallise or unmix. VASP then calculated the cells in r²SCAN at one k-point, without spin. A cell counts as relaxed if no force is over 0.15 eV/Å. For the moduli, our DFT code relaxed the atoms of each cell further, to a tolerance of 0.01 eV/Å, in r²SCAN at one k-point, at VASP's volume and with spin treated as in VASP. In the cells that gave moduli, atoms moved by up to 1.04 Å, so some of the moduli are of a slightly different structure from the other values'. Our DFT code then relaxed the atoms again under each of six strains, at ±1%. A cell gives no moduli if an atom then moves by over 0.15 Å. The cells that stay elastic may be stiffer than the others. A standard error from two or three cells can be far too small. One k-point is coarse for a metal, so a finer mesh could move the moduli either way. The moduli are Voigt's averages, an upper bound. Neighbours are counted within the mean of their solid-angle shells, and their means are over the atoms. The mean bond length averages each kind of bond's median. The formation energy is from the elements' crystals and molecules, whose runs had their own cutoff and k-meshes, with no correction.", "check_against_measurements": {"summary": "Against measurements on amorphous metals, this method's mean error, and its root-mean-square error in a change, were: density 3% high and 9% (31 cases); Young's modulus 9% low and 17% (58 cases, and 2 with no value). Over amorphous materials of all sorts, they were 1% high and 2% for 50 bond lengths, and 1% high and 13% for 53 coordination numbers. No formation energy or thermal conductivity was compared. Magnetisations were compared almost only for alloys rich in Fe, Co and Ni. The spins start parallel, so a dilute alloy can keep a moment here and really be no ferromagnet, as Co₄₅Y₅₅ did, with 0.12 T. Moduli for which DFT relaxed the atoms under strain, as here, weren't compared with measurements. In those that were, a learned potential proposed how the atoms shift, which relaxes them less fully, and so gives stiffer values. So this record's method is probably further below measured moduli, on average, than that comparison shows.", "properties": {"density": {"bar": "missed, with an error in a change of 9%, against a bar of 5.5% and 80% for predicting no change", "least_change_taken_as_resolved": "10%"}, "Young's modulus": {"bar": "unchecked", "least_change_taken_as_resolved": "22%"}}}, "density_g_per_cm3": {"mean": 7.142, "standard_error": 0.004, "cells": 6}, "youngs_modulus_gpa": {"mean": 55.361, "standard_error": 1.745, "cells": 3}, "mean_coordination": {"mean": 12.503, "standard_error": 0.045, "cells": 6}, "mean_bond_length_angstrom": {"mean": 3.14, "standard_error": 0.004, "cells": 6}, "formation_energy_ev_per_atom": {"mean": 0.13, "standard_error": 0.002, "cells": 6}, "reuss_lower_bound_on_youngs_modulus_gpa": 48.147, "neighbours": {"Mo": {"Mo": {"number": 1.594, "median_distance_angstrom": 2.714}, "Zr": {"number": 9.775, "median_distance_angstrom": 3.015}}, "Zr": {"Mo": {"number": 2.92, "median_distance_angstrom": 3.015}, "Zr": {"number": 9.922, "median_distance_angstrom": 3.234}}}, "notes_on_the_results": {"remarks": ["Cell 3 gave no elastic constants. An atom moved by over 0.15 Å under a strain of 1%, which doesn't count as elastic.", "Cell 4 gave no elastic constants. An atom moved by over 0.15 Å under a strain of 1%, which doesn't count as elastic.", "Cell 6 gave no elastic constants. An atom moved by over 0.15 Å under a strain of 1%, which doesn't count as elastic."]}, "run_times": ["tight r²SCAN relaxation in our DFT code, 6 runs (100 atoms): 48 to 342 s each on 16 vCPUs (AMD EPYC, Intel Xeon).", "r²SCAN relaxations in our DFT code at a strain of each sign, 23 runs (100 atoms): 79 to 360 s each on 16 vCPUs (AMD EPYC, Intel Xeon)."]}